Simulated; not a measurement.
{"formula": "Ca4AgIn3", "space_group": "P4/mmm", "property": "electric field gradients and quadrupole couplings", "method": {"name": "r²SCAN", "program": "dft", "known_error": "In our tests on 74 crystals, 83 quadrupole couplings of various elements lay typically 10% from the measured ones, and within 25% four times in five, though small ones can be far off."}, "notes": ["The gradients are for atoms at rest. Vzz is the tensor's principal value of largest size. A coupling is the size of eQVzz/h, for the isotope's tabulated quadrupole moment Q (Stone, IAEA, INDC(NDS)-0833, 2021). A site's number counts its element's sites in the structure's order.", "Spin–orbit coupling is left out, which can move the gradients at and beside In. In our tests it moved some heavy elements' by next to nothing, and Bi's in Bi₂Se₃ by over half."], "caution": "Some of these results are doubtful; see the notes after them.", "structure": {"cell": {"a": 3.76, "c": 15.553}, "sites": [["Ca", "2g", 0, 0, 0.1174], ["Ca", "2g", 0, 0, 0.3742], ["Ag", "1c", 0.5, 0.5, 0], ["In", "1d", 0.5, 0.5, 0.5], ["In", "2h", 0.5, 0.5, 0.2464]], "relaxed_in": "r²SCAN", "starting_structure": "a calculated one from the Alexandria database"}, "values": {"sites": {"Ca1": {"Vzz_1e21_V_per_m2": -0.31, "asymmetry": 0.0, "isotope": "43Ca", "quadrupole_coupling_size_MHz": 0.308, "highest_NQR_line_MHz": 0.066}, "Ca2": {"Vzz_1e21_V_per_m2": null}, "Ag": {"Vzz_1e21_V_per_m2": -0.92, "asymmetry": 0.0}, "In1": {"Vzz_1e21_V_per_m2": 0.43, "asymmetry": 0.0, "Vzz_axis": "along c", "isotope": "115In", "quadrupole_coupling_size_MHz": 8.04, "highest_NQR_line_MHz": 1.34}, "In2": {"Vzz_1e21_V_per_m2": -3.79, "asymmetry": 0.0, "Vzz_axis": "along c", "isotope": "115In", "quadrupole_coupling_size_MHz": 70.7, "highest_NQR_line_MHz": 11.8}}}, "ground_state": {"method": "r²SCAN", "program": "dft", "energy_above_hull_meV_per_atom": 16, "magnetic_order": "none"}, "notes_on_the_results": {"notes": ["In 10²¹ V/m², Vzz comes out as +0.01 (asymmetry 0.00) at Ca2. That isn't given as a value, since it changes much with the k-points.", "At In1, a coarser mesh of k-points changes the gradient by 14%.", "By Löwdin's projections, In1's p orbital along the axis of Vzz holds 0.79 electrons, and the two across it 0.78 each on average; In2's p orbital along the axis of Vzz holds 0.90 electrons, and the two across it 0.76 each on average. These counts move charge from anions to cations, so they compare only between sites with like neighbours, and to about 0.03 electron. In our tests an imbalance of under 0.2 electron followed the gradient poorly.", "At Ca1 and Ag, a coarser mesh of k-points may change the gradient by up to a quarter, or by 0.04 × 10²¹ V/m² where it is small."]}, "run_times": {"this_property": ["r²SCAN single point with electric field gradients (8 atoms, 1,936 k-points): 13 s on 16 vCPUs (AMD EPYC).", "r²SCAN single point with electric field gradients (8 atoms, 864 k-points): 12 s on 4 vCPUs (AMD EPYC).", "r²SCAN single point (8 atoms, 392 k-points): 24 s on 4 vCPUs (AMD EPYC).", "Together these used 5.9 vCPU-minutes."]}}